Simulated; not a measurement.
{"reaction": "[Zn(H₂O)₆]²⁺ + C₄H₄O₄²⁻ ⇌ [Zn(C₄H₄O₄)(H₂O)₅] + H₂O", "what": "Binding of C₄H₄O₄²⁻, to give Zn(II) with 1 × succinate, at a net charge of 0", "ligand": {"name": "succinate", "as_a_neutral_molecule": "C₄H₆O₄", "SMILES_without_its_movable_protons,_and_with_its_donors_numbered": "[O-:1]C(=[O:2])CCC([O-:3])=[O:4]"}, "about": "An equilibrium in water at 25 °C and infinite dilution, of the sort that decides what wet etches, cleans and polishes dissolve and keep in solution. A complex here has one central atom, and is given in its lowest form found, with whatever number of bound waters that has. Ions and ligands are crossed to fill series, so many of these species would really precipitate, polymerise or react further, or form too slowly to be seen, and none of that is considered.", "series": ["Binding of C₄H₄O₄²⁻, to give M(II) with 1 × succinate, at a net charge of 0", "Binding of L, with a charge of −2, to give Zn(II) with 1 × L, at a net charge of 0", "Binding of C₄H₄O₄²⁻, to give Zn(II) with n × succinate, at a net charge of +2 − 2n"], "method": {"solvent": "There are two models of the water, both inside a continuum. The fuller one gives each solute 12 explicit outer waters, beyond any that are bound to its centre. The other has no outer waters. The continuum has no hydrogen bonds, and hydrates small or highly charged ions too weakly, so without outer waters a reaction that neutralises charge is often too favourable by many powers of ten.", "structures": "The learned potential OrbMol-v2, with a cheap continuum and corrections from DFT, searched the number of bound waters, the donors, the protons' places, the shape and the conformation. The lowest forms were then relaxed in B3LYP-D4 by PySCF, in C-PCM water with SMD's radii, with def2-SVP on H to F, def2-TZVP on heavier atoms (less the main groups' f functions), and diffuse functions on N, chalcogens and halogens. They were ranked by their free energy in ωB97M-V, the main method, less 8 kJ/mol for each bound water, which is our estimate of its gain from outer waters. The lowest was given outer waters, as were any close second and any likely form with one or two more bound waters, which may last only among outer ones. The lowest of those was then taken, by that method and the potential's vibrations, or by DFT's own where those were in doubt. It's used in every method. The model with no outer waters uses the form from which that cluster was begun, which needn't be its own lowest. Except under its clusters, a species is described below as it is with no outer waters.", "outer_waters": "The learned potential searched about 250 arrangements of the outer waters on that form, and B3LYP-D4 relaxed the whole of the likeliest cluster in which the solute keeps its protons and ligands. Its vibrations are from one-sided differences of DFT's forces, less the potential's estimate of their anharmonic error. A solute X has the chemical potential of X(H₂O)₁₂, less that of (H₂O)₁₂ at a twelfth of the liquid's concentration. One minimum so stands for the liquid's many arrangements. Bound waters may come off as it relaxes, which leaves more than 12 outer ones, and those further ones are subtracted at water's own chemical potential. The solute's conformation isn't searched again among the waters, so it may keep an inner hydrogen bond that they would really open. A free ligand, or an ion with only water's ligands, usually has the mean of two or three independent searches. Any CCSD(T) value with outer waters is ωB97M-V's, plus what CCSD(T) changes in the reaction without them, in which each proton is for this counted as H₃O⁺ less H₂O. There is none if a species has another form among the waters.", "free_energies": "All methods share the terms for nuclear motion: a rigid rotor with B3LYP-D4's unscaled harmonic vibrations, from differences of its forces, with Grimme's free-rotor entropy for modes under about 100 cm⁻¹. Small imaginary wavenumbers, which waters' nearly free turns often give, count as real. The terms include the spin's multiplicity and the symmetry number, which for a complex and its clusters is that of its donors on the nearest ideal polyhedron, halved if it's chiral and its ligand isn't. A linear complex has the whole molecule's, if that is larger. Other forms, conformers and orbital degeneracy aren't counted. Solutes are at 1 mol/L, and water is the pure liquid.", "energies": "Final energies are single points by PySCF, in the def2-TZVPD basis with density fitting, in SMD's continuum of water at 25 °C, with SMD18's radii for Br and I and at least 2 Å for each metal. Elements past Kr have def2's scalar-relativistic core potentials, and there is no other relativity, no spin–orbit coupling and no counterpoise correction. The second continuum is C-PCM, with 1.2 times the van der Waals radii (1.32 Å for H, and at least 2.4 Å for metals) and no surface tensions. The values in a vacuum are on the same structures. There most ions with two or more negative charges don't bind their last electrons, which only the basis holds in.", "water": "With outer waters, a water molecule's chemical potential is the step from (H₂O)₁₂ to (H₂O)₁₃, by the means of about 16 searches of each. Without them, it's that of one molecule in the continuum, at 55.34 mol/L.", "properties": "Charges, spins and Wiberg's bond orders are of ωB97M-V's orbitals in SMD, in intrinsic atomic orbitals that are built on the free atoms' Hartree–Fock orbitals. The frontier levels are that calculation's too, where the lowest empty one is often a diffuse state, and the dipole is about the centre of mass.", "tests": "Of 464 species that were searched again with twice the starts, 13 came out over 14 kJ/mol lower with outer waters, which is 2.5 powers of ten in a constant, and 13 as much higher. The largest fall was 25 kJ/mol. Of 925 searches of outer waters on ions that had several, 1 ended over 25 kJ/mol above their middle one, or the lower of two. Such a stray is left out, but wouldn't be noticed in a complex with a ligand, which nearly always has only one. In 189 reactions with no outer waters, ωB97M-V/def2-QZVPPD was 2.9 kJ/mol from the main method on average (4.2% of their free energies' mean size). In 189 reactions with no outer waters, ωB97M-V by Psi4 was 0.9 kJ/mol from the main method on average (1.3% of their free energies' mean size).", "runs": "The runs below include those on rival forms, whose warnings needn't apply to the forms that are used."}, "results": [{"model": "with 12 outer waters", "equation": "[Zn(H₂O)₆]²⁺ + C₄H₄O₄²⁻ ⇌ [Zn(C₄H₄O₄)(H₂O)₅] + H₂O", "known_error": "Against 553 binding constants that were measured, or follow from measured constants, ωB97M-V's values with 12 outer waters were 2.5 powers of ten off on average (50% of their mean size), with a mean error of +1.8. The other methods' average misses were: PBE0-D3(BJ) 3.3, r²SCAN-D4 2.9, CCSD(T) 2.5 (on 131). Between like-charged cases that differ only in the ion or the ligand, the 2741 changes were off by 67% of their measured mean size, and 92% of the 1754 of a power of ten or more had the right sign. Within one oxidation state, the 2708 changes were off by 67% of their measured mean size, and 92% of the 1736 of a power of ten or more had the right sign. The check of ωB97M-V, whose marks were 2 powers of ten, 50% and 85%, was missed. For the 172 with a ligand that we class, like this one, as binding by two donors, the mean error was +2.3, with a standard deviation of 1.8. For the 77 with this case's charges, the mean error was +2.1, with a standard deviation of 2.1. For the 45 with this ion, the mean error was +2.7, with a standard deviation of 2.1. For the 3 with this ligand, the mean error was +3.5.", "scatter": "Independent searches of one solute's outer waters scatter by about 6 kJ/mol, which here is a standard deviation of about 1.3 in the value.", "log₁₀ K of binding": {"ωB97M-V": 5.9, "PBE0-D3(BJ)": 6.9, "r²SCAN-D4": 6.2}, "agreement": "The 3 methods agree in sign, and span 1.0, or 17% of ωB97M-V's value. They share the structures and the model of the water, whose errors aren't in that spread."}, {"model": "with no outer waters", "equation": "[Zn(H₂O)₆]²⁺ + C₄H₄O₄²⁻ ⇌ [Zn(C₄H₄O₄)(H₂O)₅] + H₂O", "known_error": "Against 553 binding constants that were measured, or follow from measured constants, ωB97M-V's values with no outer waters were 9.3 powers of ten off on average (185% of their mean size), with a mean error of +9.3. The other methods' average misses were: PBE0-D3(BJ) 10.0, r²SCAN-D4 10.1, LC-ωPBE-D3(BJ) 10.4, CCSD(T) 9.1 (on 188). Between like-charged cases that differ only in the ion or the ligand, the 2741 changes were off by 121% of their measured mean size, and 93% of the 1754 of a power of ten or more had the right sign. Within one oxidation state, the 2708 changes were off by 120% of their measured mean size, and 93% of the 1736 of a power of ten or more had the right sign. The check of ωB97M-V, whose marks were 2 powers of ten, 50% and 85%, was missed. For the 172 with a ligand that we class, like this one, as binding by two donors, the mean error was +9.8, with a standard deviation of 4.6. For the 77 with this case's charges, the mean error was +10.2, with a standard deviation of 3.4. For the 45 with this ion, the mean error was +8.0, with a standard deviation of 5.3. For the 3 with this ligand, the mean error was +10.1.", "log₁₀ K of binding": {"ωB97M-V": 10.8, "PBE0-D3(BJ)": 11.6, "r²SCAN-D4": 12.4, "LC-ωPBE-D3(BJ)": 10.5}, "agreement": "The 4 methods agree in sign, and span 1.9, or 18% of ωB97M-V's value. They share the structures and the model of the water, whose errors aren't in that spread.", "in_another_continuum": {"ωB97M-V in C-PCM": 18.5}}], "free_energy's_parts_kJ_per_mol": {"ωB97M-V energy in a vacuum": -1641.2, "ωB97M-V SMD solvation": 1538.2, "B3LYP-D4 nuclear motion, with spin and symmetry": 41.4, "total with no outer waters": -61.6, "ωB97M-V change to the model with outer waters": 28.1, "total with 12 outer waters": -33.5}, "species": [{"species": "[Zn(H₂O)₆]²⁺", "spin": "singlet", "coordination_number": 6, "shape": "octahedral", "bonds_to_the_centre": [{"donor": "H₂O", "B3LYP-D4_lengths_Å": [2.12, 2.12, 2.121, 2.125, 2.128, 2.128], "ωB97M-V_bond_orders": [0.11, 0.11, 0.11, 0.11, 0.11, 0.11]}], "ωB97M-V_charges_e": {"Zn": 1.58, "H₂O, on average": 0.07}, "most_positive_proton": {"on": "O", "ωB97M-V_charge_e": 0.436, "B3LYP-D4_bond_length_Å": 0.971}, "ωB97M-V_levels_eV": {"highest filled": -12.048, "lowest empty": 0.319}, "ωB97M-V_dipole_D": 6.14, "ωB97M-V_SMD_solvation_energy_kJ_per_mol": -912.2, "B3LYP-D4_zero_point_energy_kJ_per_mol": 382.4, "B3LYP-D4_symmetric_stretch_of_the_bonds_to_the_centre_cm⁻¹": 347, "symmetry_number": 24, "searched": {"relaxations by the learned potential": 264, "constitutions ranked by DFT": 9, "forms that DFT began to relax": 6}, "other_forms": [{"form": "[Zn(H₂O)₅]²⁺", "spin": "singlet", "shape": "trigonal bipyramidal", "donors": {"H₂O": 5}, "free_energy_above_it_with_no_outer_waters_kJ_per_mol": {"ωB97M-V": 15.4, "PBE0-D3(BJ)": 12.4, "r²SCAN-D4": 18.5, "LC-ωPBE-D3(BJ)": 10.0}}], "its_clusters_with_outer_waters": [{"hydrogen_bonds_given_to_the_outer_waters": 12, "hydrogen_bonds_taken_from_them": 5, "ωB97M-V_charge_on_them_e": 0.56, "B3LYP-D4_bonds_to_the_centre_Å": {"H₂O": [2.102, 2.126, 2.15, 2.161, 2.169, 2.171]}, "ωB97M-V_chemical_potential_less_that_with_no_outer_waters_kJ_per_mol": -14.2}, {"hydrogen_bonds_given_to_the_outer_waters": 12, "hydrogen_bonds_taken_from_them": 5, "ωB97M-V_charge_on_them_e": 0.54, "B3LYP-D4_bonds_to_the_centre_Å": {"H₂O": [2.125, 2.137, 2.139, 2.141, 2.162, 2.184]}, "ωB97M-V_chemical_potential_less_that_with_no_outer_waters_kJ_per_mol": -15.3}, {"hydrogen_bonds_given_to_the_outer_waters": 11, "hydrogen_bonds_taken_from_them": 4, "ωB97M-V_charge_on_them_e": 0.56, "B3LYP-D4_bonds_to_the_centre_Å": {"H₂O": [2.119, 2.123, 2.126, 2.138, 2.162, 2.198]}, "ωB97M-V_chemical_potential_less_that_with_no_outer_waters_kJ_per_mol": -17.9}]}, {"species": "C₄H₄O₄²⁻", "spin": "singlet", "ωB97M-V_most_negative_donor's_charge_e": -0.8, "ωB97M-V_levels_eV": {"highest filled": -9.354, "lowest empty": 1.169}, "ωB97M-V_dipole_D": 8.32, "ωB97M-V_SMD_solvation_energy_kJ_per_mol": -891.3, "B3LYP-D4_zero_point_energy_kJ_per_mol": 209.6, "symmetry_number": 2, "searched": {"relaxations by the learned potential": 176, "constitutions ranked by DFT": 1, "forms that DFT began to relax": 3}, "its_clusters_with_outer_waters": [{"hydrogen_bonds_given_to_the_outer_waters": 0, "hydrogen_bonds_taken_from_them": 10, "ωB97M-V_charge_on_them_e": -0.64, "ωB97M-V_chemical_potential_less_that_with_no_outer_waters_kJ_per_mol": -41.9}, {"hydrogen_bonds_given_to_the_outer_waters": 0, "hydrogen_bonds_taken_from_them": 11, "ωB97M-V_charge_on_them_e": -0.68, "ωB97M-V_chemical_potential_less_that_with_no_outer_waters_kJ_per_mol": -43.7}, {"hydrogen_bonds_given_to_the_outer_waters": 0, "hydrogen_bonds_taken_from_them": 8, "ωB97M-V_charge_on_them_e": -0.6, "ωB97M-V_chemical_potential_less_that_with_no_outer_waters_kJ_per_mol": -40.7}]}, {"species": "[Zn(C₄H₄O₄)(H₂O)₅]", "spin": "singlet", "coordination_number": 6, "shape": "octahedral", "opposite_each_other": ["H₂O and H₂O", "H₂O and H₂O", "H₂O and carboxyl O of C₄H₄O₄"], "bonds_to_the_centre": [{"donor": "carboxyl O of C₄H₄O₄", "B3LYP-D4_lengths_Å": [2.074], "ωB97M-V_bond_orders": [0.13]}, {"donor": "H₂O", "B3LYP-D4_lengths_Å": [2.135, 2.141, 2.145, 2.148, 2.153], "ωB97M-V_bond_orders": [0.11, 0.11, 0.11, 0.11, 0.1]}], "ωB97M-V_charges_e": {"Zn": 1.56, "C₄H₄O₄": -1.62, "H₂O, on average": 0.01}, "most_positive_proton": {"on": "O", "ωB97M-V_charge_e": 0.433, "B3LYP-D4_bond_length_Å": 0.971}, "ωB97M-V_levels_eV": {"highest filled": -9.837, "lowest empty": 0.451}, "ωB97M-V_dipole_D": 17.23, "ωB97M-V_SMD_solvation_energy_kJ_per_mol": -234.5, "B3LYP-D4_zero_point_energy_kJ_per_mol": 543.2, "symmetry_number": 4, "searched": {"relaxations by the learned potential": 220, "constitutions ranked by DFT": 32, "forms that DFT began to relax": 9}, "other_forms": [{"form": "[Zn(C₄H₄O₄)(H₂O)₄]", "spin": "singlet", "shape": "octahedral", "donors": {"carboxyl O of C₄H₄O₄": 2, "H₂O": 4}, "free_energy_above_it_with_no_outer_waters_kJ_per_mol": {"ωB97M-V": -3.5, "PBE0-D3(BJ)": 1.1, "r²SCAN-D4": 1.7, "LC-ωPBE-D3(BJ)": -3.0}}], "B3LYP-D4_harmonic_wavenumbers_cm⁻¹": "39 56 61 71 74 100 108 112 122 134 136 144 149 162 167 196 210 226 240 266 270 299 305 317 336 398 402 415 417 437 468 502 538 554 589 603 622 640 652 739 780 842 874 880 935 973 998 1018 1046 1152 1198 1313 1316 1409 1424 1442 1465 1551 1566 1576 1578 1594 1605 1642 3060 3065 3071 3106 3118 3132 3252 3749 3750 3797 3803 3805 3825 3826", "B3LYP-D4_atoms_Å": "Zn 0.000 0.000 0.000; O -1.127 1.673 -0.480; C -1.169 2.157 -1.661; O -1.197 1.452 -2.704; C -1.112 3.670 -1.774; C 0.301 4.191 -1.428; C 0.689 3.952 0.033; O 1.613 3.098 0.275; O 0.090 4.592 0.926; H -1.372 3.976 -2.796; H -1.846 4.110 -1.080; H 1.043 3.727 -2.093; H 0.317 5.278 -1.606; O -0.596 -0.954 -1.815; O -1.657 -0.792 1.124; O 1.094 -1.763 0.525; O 0.808 0.989 1.723; O 1.713 0.804 -1.017; H 1.770 1.751 -0.694; H -1.371 -1.525 -1.698; H -0.924 -0.137 -2.299; H -1.431 -1.143 2.001; H -2.353 -0.133 1.283; H 0.585 -2.588 0.458; H 1.442 -1.750 1.432; H 0.135 1.186 2.393; H 1.130 1.872 1.394; H 1.582 0.856 -1.976", "forms_compared_with_outer_waters": {"about": "Each is from its own search, and as DFT left it. Their free energies are by ωB97M-V and the learned potential's vibrations, and are unsure by about 10 kJ/mol. ", "forms": [{"form": "[Zn(C₄H₄O₄)(H₂O)₅]", "spin": "singlet", "shape": "octahedral", "donors": {"carboxyl O of C₄H₄O₄": 1, "H₂O": 5}, "free_energy_kJ_per_mol": 0}, {"form": "[Zn(C₄H₄O₄)(H₂O)₄]", "spin": "singlet", "shape": "octahedral", "donors": {"carboxyl O of C₄H₄O₄": 2, "H₂O": 4}, "free_energy_kJ_per_mol": 20}]}, "its_clusters_with_outer_waters": [{"hydrogen_bonds_given_to_the_outer_waters": 7, "hydrogen_bonds_taken_from_them": 7, "ωB97M-V_charge_on_them_e": 0.05, "B3LYP-D4_bonds_to_the_centre_Å": {"carboxyl O of C₄H₄O₄": [2.13], "H₂O": [2.1, 2.139, 2.143, 2.153, 2.166]}, "ωB97M-V_chemical_potential_less_that_with_no_outer_waters_kJ_per_mol": -38.8}], "the_first_cluster's_B3LYP-D4_atoms_Å": "Zn 0.000 0.000 0.000; O -1.166 1.681 -0.594; C -1.265 2.116 -1.789; O -1.298 1.364 -2.799; C -1.290 3.623 -1.965; C 0.090 4.252 -1.669; C 0.541 4.096 -0.221; O 1.516 3.319 0.037; O -0.063 4.747 0.674; H -1.578 3.868 -2.995; H -2.044 4.046 -1.284; H 0.848 3.816 -2.334; H 0.023 5.329 -1.884; O -0.567 -1.024 -1.795; O -1.671 -0.769 1.091; O 1.166 -1.628 0.633; O 0.771 1.217 1.601; O 1.669 0.827 -1.105; H 1.697 1.781 -0.861; H -1.273 -1.675 -1.606; H -0.973 -0.275 -2.302; H -1.507 -0.802 2.075; H -2.538 -0.296 0.982; H 0.888 -2.508 0.270; H 1.224 -1.744 1.611; H 0.078 1.472 2.266; H 1.057 2.067 1.185; H 1.569 0.817 -2.087; O -2.666 5.453 0.882; H -2.720 6.017 1.668; H -1.697 5.308 0.733; O 0.426 4.398 3.318; H 0.327 4.518 2.336; H 1.371 4.234 3.456; O -4.091 0.447 0.828; H -4.680 0.170 1.546; H -3.799 1.360 1.066; O 0.337 -4.004 -0.413; H 0.411 -4.739 0.214; H -0.625 -3.790 -0.452; O 1.263 0.991 -3.833; H 0.307 1.143 -3.669; H 1.304 0.135 -4.286; O -2.735 2.719 1.357; H -2.103 2.453 0.643; H -2.854 3.691 1.246; O -2.165 -2.920 -0.516; H -3.068 -3.269 -0.513; H -2.112 -2.253 0.209; O 1.378 -1.760 3.374; H 2.030 -1.019 3.464; H 1.766 -2.525 3.824; O -1.162 -0.719 3.728; H -0.249 -1.088 3.724; H -1.054 0.253 3.792; O 3.851 3.747 -1.444; H 3.029 3.582 -0.931; H 4.479 3.088 -1.113; O -1.055 2.078 3.410; H -0.531 2.906 3.538; H -1.746 2.328 2.746; O 2.892 0.471 3.196; H 2.173 0.821 2.615; H 2.903 1.057 3.968"}], "run_times": ["a search by a learned potential (OrbMol-v2, with a cheap continuum), with single points by B3LYP-D4 in C-PCM water in PySCF, 3 runs (3 to 22 atoms): 18 to 226 s each on 8 vCPUs (AMD EPYC).", "relaxation of the likeliest forms by B3LYP-D4 in C-PCM water, in PySCF (19 atoms): 412 s on 8 vCPUs (AMD EPYC).", "a search by a learned potential (OrbMol-v2, with a cheap continuum), with single points and forces by B3LYP-D4 in C-PCM water in PySCF (19 atoms): 164 s on 8 vCPUs (AMD EPYC).", "relaxation of the likeliest forms by B3LYP-D4 in C-PCM water, in PySCF, 2 runs (3 to 12 atoms): 17 to 123 s each on 4 vCPUs (AMD EPYC).", "vibrations by B3LYP-D4 in C-PCM water, in PySCF, 2 runs (3 to 12 atoms): 5 to 228 s each on 4 vCPUs (AMD EPYC, Intel Xeon).", "def2-TZVPD single points in PySCF, in four functionals in SMD water, and in ωB97M-V also in C-PCM and a vacuum, 6 runs (3 to 19 atoms): 11 to 327 s each on 4 vCPUs (AMD EPYC).", "vibrations by B3LYP-D4 in C-PCM water, in PySCF, 4 runs (16 to 28 atoms): 155 to 1,182 s each on 16 vCPUs (AMD EPYC).", "a search of outer waters by a learned potential (OrbMol-v2, with a cheap continuum), 8 runs (48 to 64 atoms): 774 to 1,543 s each on 32 vCPUs (AMD EPYC, Intel Xeon).", "relaxation with outer waters by B3LYP-D4 in C-PCM water, in PySCF, 6 runs (48 to 55 atoms): 510 to 1,517 s each on 16 vCPUs (AMD EPYC, Intel Xeon).", "vibrations with outer waters by B3LYP-D4 in C-PCM water, in PySCF, 16 runs (48 to 64 atoms): 997 to 3,642 s each on 32 vCPUs (AMD EPYC, Intel Xeon).", "def2-TZVPD single points in PySCF, in three functionals in SMD water, 6 runs (48 to 55 atoms): 752 to 1,275 s each on 16 vCPUs (AMD EPYC, Intel Xeon).", "a search by a learned potential (OrbMol-v2, with a cheap continuum), with single points and forces by B3LYP-D4 in C-PCM water in PySCF (28 atoms): 633 s on 16 vCPUs (AMD EPYC).", "relaxation of the likeliest forms by B3LYP-D4 in C-PCM water, in PySCF (28 atoms): 642 s on 16 vCPUs (AMD EPYC).", "def2-TZVPD single points in PySCF, in four functionals in SMD water, and in ωB97M-V also in C-PCM and a vacuum, 4 runs (25 to 28 atoms): 783 to 1,000 s each on 8 vCPUs (AMD EPYC).", "relaxation with outer waters by B3LYP-D4 in C-PCM water, in PySCF, 2 runs (61 to 64 atoms): 831 to 1,323 s each on 32 vCPUs (AMD EPYC, Intel Xeon).", "def2-TZVPD single points in PySCF, in three functionals in SMD water, 2 runs (61 to 64 atoms): 1,013 to 1,139 s each on 32 vCPUs (AMD EPYC)."]}